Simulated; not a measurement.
{"material": "amorphous Si₇₉Ti₂₁ oxide", "family": "silicate glasses and oxynitrides", "design": {"base": "Si", "second": "Ti", "second_percent": 21, "third": null, "third_percent": 0, "fourth": null, "fourth_percent": 0, "nitrogen": 0}, "nominal_atomic_percent": {"O": 66.67, "Si": 26.33, "Ti": 7.0}, "method": "One cell of this glass, which learned potentials quenched from the melt and DFT then relaxed. One cell's values scatter about the glass's. Springs kept the hot anions from pairing. So fast a quench leaves more disorder than a real glass has, and the composition may really crystallise or unmix. VASP then calculated the cells in r²SCAN+rVV10 at one k-point, without spin. A cell counts as relaxed if no force is over 0.15 eV/Å. A learned potential proposes how the ions follow a strain or a field, and directions in which it slides are pinned. That can leave one cell's modulus a fifth too high. The moduli are Voigt's averages, an upper bound. Neighbours are counted within 1.32 times the cation's usual distance to its three nearest anions, and their means are over the cations. The mean bond length averages each kind of bond's median. The formation energy is from the elements' crystals and molecules, whose runs had their own cutoff and k-meshes, with no correction. The electrons' responses are plain r²SCAN's. The spectrum is of independent electrons on a finer mesh, with the empty bands raised by HSE06's shift. Tauc's line is fitted where α is 30,000 to 200,000 per cm, and no gap is given where it ends well below the cells' lowest transitions. The index is at 633 nm, from ε∞ in a finite field, with that spectrum's dispersion.", "check_against_measurements": {"summary": "Against measurements on dense films and bulk glasses of oxides and oxynitrides, this method's mean error, and its root-mean-square error in a change, were: density 1% low and 5% (45 cases); Young's modulus 18% low and 21% (29 cases); index 1% high and 3% (34 cases); dielectric constant κ 3% low and 37% (76 cases); Tauc gap 13% low and 23% (31 cases, and 1 with no value). Over amorphous materials of all sorts, they were 1% high and 2% for 50 bond lengths, and 1% high and 13% for 53 coordination numbers. No formation energy or thermal conductivity was compared.", "properties": {"density": {"bar": "met", "least_change_taken_as_resolved": "12%"}, "Young's modulus": {"bar": "missed, with an error in a change of 21% (23% among films), against a bar of 11% and 64% for predicting no change", "least_change_taken_as_resolved": "26%"}, "refractive index": {"bar": "missed, with an error in a change of 4.1% among films, against a bar of 3.5% and 19% for predicting no change", "least_change_taken_as_resolved": "7%"}, "dielectric constant κ": {"bar": "missed, with an error in a change of 37% (45% among films), against a bar of 15% and 90% for predicting no change", "least_change_taken_as_resolved": "57%"}, "Tauc gap": {"bar": "missed, with an error in a change of 23%, against a bar of 9% and 39% for predicting no change", "least_change_taken_as_resolved": "26%"}, "mean bond length": {"bar": "missed, with an error in a change of 2.7% among films, against a bar of 2% and 22% for predicting no change", "least_change_taken_as_resolved": "4%"}, "mean coordination number": {"bar": "missed, with an error in a change of 13% (15% among films), against a bar of 10% and 69% for predicting no change", "least_change_taken_as_resolved": "17%"}}}, "atoms_in_the_cell": {"O": 66, "Si": 26, "Ti": 7}, "density_g_per_cm3": 2.506, "youngs_modulus_gpa": 60.653, "mean_coordination": 4.152, "mean_bond_length_angstrom": 1.675, "formation_energy_ev_per_atom": -2.98, "static_dielectric_constant": 6.008, "refractive_index": 1.622, "tauc_gap_ev": 4.666, "bulk_modulus_gpa": 40.809, "shear_modulus_gpa": 24.217, "electronic_dielectric_constant": 2.57, "hse06_gap_between_levels_at_gamma_ev": 4.36, "failures": [], "structure_from_the_learned_potential": {"cubic_cell_side_angstrom": 11.21, "positions_angstrom": {"O": [[5.64, 0.378, 6.144], [7.269, 2.232, 6.751], [0.448, 1.959, 1.643], [8.911, 8.49, 5.456], [9.008, 0.352, 7.895], [1.803, 6.439, 5.17], [6.362, 7.359, 8.37], [3.358, 9.084, 10.145], [5.952, 4.916, 9.2], [6.88, 6.667, 10.984], [2.003, 7.02, 11.065], [7.326, 7.428, 3.354], [1.384, 2.116, 10.347], [2.898, 1.615, 7.571], [6.87, 2.327, 4.431], [4.471, 10.466, 8.201], [0.053, 4.75, 3.622], [4.447, 2.022, 4.685], [0.381, 5.451, 1.124], [5.186, 0.347, 2.797], [10.475, 0.677, 10.686], [2.326, 8.861, 7.599], [0.409, 0.227, 6.582], [10.862, 5.331, 6.133], [10.271, 9.706, 0.729], [4.267, 6.454, 6.893], [2.49, 6.451, 2.425], [4.902, 5.498, 2.476], [9.245, 3.073, 2.754], [11.02, 4.468, 8.988], [8.693, 5.046, 10.334], [1.553, 6.158, 7.889], [8.96, 5.679, 1.606], [6.787, 6.947, 5.887], [2.819, 1.448, 2.674], [6.43, 0.462, 0.48], [7.059, 9.849, 7.608], [5.031, 8.818, 6.484], [5.985, 2.663, 10.314], [8.989, 2.925, 8.826], [1.048, 10.745, 2.246], [4.271, 7.685, 0.981], [6.395, 9.497, 1.876], [10.289, 3.251, 0.002], [9.501, 1.344, 5.242], [0.661, 8.103, 1.833], [4.157, 0.881, 10.34], [10.422, 9.571, 3.525], [5.016, 3.093, 6.743], [4.385, 4.408, 0.136], [6.834, 4.39, 1.081], [4.967, 2.863, 2.187], [10.712, 7.148, 4.199], [8.522, 10.115, 9.993], [4.668, 7.929, 3.403], [0.102, 8.896, 6.132], [2.335, 3.971, 6.779], [4.371, 6.759, 9.818], [6.628, 0.532, 9.149], [10.96, 2.705, 6.683], [10.891, 9.706, 9.154], [7.882, 0.423, 2.641], [0.72, 1.427, 4.235], [1.973, 10.896, 8.927], [6.602, 9.338, 4.55], [3.726, 3.387, 9.014]], "Si": [[7.511, 7.992, 4.898], [4.356, 1.695, 3.135], [3.141, 9.767, 8.722], [10.071, 10.328, 10.448], [5.958, 6.472, 9.641], [5.587, 10.258, 7.018], [5.78, 1.081, 10.384], [6.142, 8.583, 3.162], [0.313, 5.879, 4.751], [6.497, 11.116, 1.973], [7.839, 5.49, 0.435], [11.184, 9.526, 2.07], [11.112, 1.458, 5.629], [7.83, 10.78, 8.681], [1.323, 6.722, 1.306], [0.07, 1.942, 0.061], [3.545, 3.091, 7.346], [5.614, 7.357, 6.918], [3.468, 7.623, 10.806], [5.275, 4.268, 1.505], [4.995, 3.861, 9.939], [1.274, 1.071, 2.742], [9.729, 3.949, 9.802], [4.046, 6.857, 2.358], [10.385, 8.584, 4.827], [5.809, 1.995, 5.738]], "Ti": [[0.641, 4.506, 7.38], [8.911, 2.038, 7.229], [10.284, 4.505, 2.081], [2.516, 7.003, 6.758], [8.398, 1.811, 3.707], [2.719, 1.382, 9.36], [0.579, 9.958, 7.572]]}}, "structure_relaxed_by_dft": {"cubic_cell_side_angstrom": 11.202, "positions_angstrom": {"O": [[5.599, 0.385, 6.137], [7.267, 2.189, 6.74], [0.452, 1.954, 1.632], [8.915, 8.447, 5.46], [9.024, 0.369, 7.898], [1.804, 6.424, 5.162], [6.362, 7.375, 8.359], [3.292, 9.087, 10.165], [5.945, 4.939, 9.187], [6.87, 6.676, 10.99], [2.004, 6.968, 11.057], [7.315, 7.418, 3.345], [1.374, 2.146, 10.316], [2.91, 1.631, 7.547], [6.853, 2.353, 4.422], [4.48, 10.427, 8.214], [0.068, 4.698, 3.634], [4.424, 2.044, 4.684], [0.365, 5.425, 1.133], [5.195, 0.361, 2.817], [10.478, 0.666, 10.674], [2.319, 8.858, 7.6], [0.414, 0.209, 6.564], [10.857, 5.312, 6.142], [10.281, 9.668, 0.713], [4.261, 6.429, 6.892], [2.491, 6.403, 2.427], [4.929, 5.508, 2.475], [9.226, 3.057, 2.752], [11.019, 4.491, 9.002], [8.697, 5.077, 10.335], [1.552, 6.173, 7.876], [8.951, 5.674, 1.632], [6.774, 6.928, 5.879], [2.817, 1.437, 2.668], [6.435, 0.508, 0.501], [7.065, 9.861, 7.575], [5.019, 8.805, 6.468], [5.971, 2.678, 10.284], [8.969, 2.95, 8.825], [1.036, 10.73, 2.251], [4.246, 7.683, 0.996], [6.378, 9.5, 1.881], [10.263, 3.243, 0.004], [9.5, 1.372, 5.254], [0.692, 8.082, 1.841], [4.158, 0.881, 10.315], [10.408, 9.527, 3.516], [5.031, 3.114, 6.737], [4.383, 4.429, 0.133], [6.835, 4.378, 1.062], [4.95, 2.866, 2.175], [10.695, 7.098, 4.187], [8.521, 10.108, 9.978], [4.656, 7.925, 3.42], [0.13, 8.848, 6.112], [2.341, 3.997, 6.757], [4.372, 6.794, 9.805], [6.629, 0.529, 9.15], [10.983, 2.696, 6.708], [10.891, 9.684, 9.136], [7.892, 0.411, 2.664], [0.717, 1.432, 4.229], [1.971, 10.909, 8.909], [6.61, 9.33, 4.557], [3.716, 3.414, 8.996]], "Si": [[7.51, 7.972, 4.895], [4.346, 1.704, 3.133], [3.129, 9.765, 8.729], [10.073, 10.307, 10.433], [5.958, 6.494, 9.637], [5.577, 10.249, 7.003], [5.783, 1.095, 10.38], [6.132, 8.579, 3.167], [0.322, 5.843, 4.75], [6.5, 11.12, 1.984], [7.837, 5.499, 0.446], [11.182, 9.498, 2.065], [11.119, 1.463, 5.634], [7.832, 10.78, 8.664], [1.324, 6.689, 1.309], [0.069, 1.944, 0.051], [3.551, 3.112, 7.328], [5.601, 7.343, 6.91], [3.449, 7.621, 10.808], [5.278, 4.271, 1.502], [4.984, 3.883, 9.924], [1.27, 1.065, 2.737], [9.721, 3.967, 9.802], [4.039, 6.847, 2.372], [10.386, 8.541, 4.819], [5.795, 2.0, 5.729]], "Ti": [[0.65, 4.504, 7.393], [8.904, 2.054, 7.236], [10.27, 4.495, 2.095], [2.516, 7.011, 6.744], [8.387, 1.813, 3.723], [2.716, 1.395, 9.342], [0.579, 9.929, 7.551]]}}, "run_times": ["melt and quench on the learned potential PET-MAD-S 1.6 (with VASP's single points, to correct its pressure), 5 runs (99 to 102 atoms): 6,214 to 8,529 s each on 4 vCPUs (AMD EPYC).", "r²SCAN+rVV10 relaxation in VASP, 6 runs (99 to 102 atoms): 261 to 1,755 s each on 16 vCPUs (AMD EPYC, Intel Xeon).", "r²SCAN response to a field in VASP, 4 runs (99 to 102 atoms): 995 to 1,999 s each on 16 vCPUs (AMD EPYC, Intel Xeon).", "r²SCAN response to a field in VASP (again, by damped steps, as the Born charges had missed their sum rule), 3 runs (99 to 102 atoms): 1,167 to 2,003 s each on 16 vCPUs (AMD EPYC, Intel Xeon).", "r²SCAN+rVV10 force constants in VASP, 4 runs (99 to 102 atoms): 426 to 1,009 s each on 16 vCPUs (AMD EPYC, Intel Xeon).", "r²SCAN+rVV10 elastic constants in VASP, 6 runs (99 to 102 atoms): 808 to 1,537 s each on 16 vCPUs (AMD EPYC, Intel Xeon).", "HSE06 levels in VASP, 4 runs (99 to 102 atoms): 139 to 212 s each on 16 vCPUs (AMD EPYC, Intel Xeon).", "r²SCAN optical spectrum in VASP, 4 runs (99 to 102 atoms): 468 to 891 s each on 16 vCPUs (AMD EPYC, Intel Xeon).", "r²SCAN response to a field in VASP (again, by damped steps, as the Born charges had missed their sum rule), with no result: 2,226 s on 16 vCPUs (AMD EPYC).", "melt and quench on the learned potential PET-MAD-S 1.6 (99 atoms): 4,673 s on 4 vCPUs (AMD EPYC)."]}